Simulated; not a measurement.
{"formula": "Ti2CoPt2CuAl2", "space_group": "P-4m2", "property": "electric field gradients and quadrupole couplings", "method": {"name": "r²SCAN", "program": "dft", "known_error": "These runs use the DFT code's usual PAW data, as the ground state did."}, "notes": ["The gradients are for atoms at rest. Vzz is the tensor's principal value of largest size. A coupling is the size of eQVzz/h, for the isotope's tabulated quadrupole moment Q (Stone, IAEA, INDC(NDS)-0833, 2021). A site's number counts its element's sites in the structure's order.", "Spin–orbit coupling is left out, which can move the gradients at and beside Pt. In our tests it moved some heavy elements' by next to nothing, and Bi's in Bi₂Se₃ by over half.", "The remaining notes are on the crystal's structure and ground state.", "r²SCAN can give a metal moments that are too large, or that the real one lacks, and can choose the wrong order."], "caution": "Some of these results are doubtful; see the notes after them.", "structure": {"cell": {"a": 4.323, "c": 6.046}, "sites": [["Ti", "2g", 0, 0.5, 0.248], ["Co", "1a", 0, 0, 0], ["Pt", "1b", 0.5, 0.5, 0], ["Pt", "1d", 0, 0, 0.5], ["Cu", "1c", 0.5, 0.5, 0.5], ["Al", "2g", 0, 0.5, 0.7507]], "relaxed_in": "r²SCAN", "starting_structure": "a calculated one from the Open Quantum Materials Database"}, "values": {"sites": {"Ti": {"Vzz_1e21_V_per_m2": 0.67, "asymmetry": 0.65, "isotope": "49Ti", "quadrupole_coupling_size_MHz": 4.03, "highest_NQR_line_MHz": 0.826}, "Co": {"Vzz_1e21_V_per_m2": -0.13, "asymmetry": 0.38, "isotope": "59Co", "quadrupole_coupling_size_MHz": 1.33, "highest_NQR_line_MHz": 0.281}, "Pt1": {"Vzz_1e21_V_per_m2": 0.75, "asymmetry": 0.68, "Vzz_axis": "along c"}, "Pt2": {"Vzz_1e21_V_per_m2": -0.81, "asymmetry": 0.14, "Vzz_axis": "along c"}, "Cu": {"Vzz_1e21_V_per_m2": -0.53, "asymmetry": 0.23, "isotope": "63Cu", "quadrupole_coupling_size_MHz": 2.8, "highest_NQR_line_MHz": 1.41}, "Al": {"Vzz_1e21_V_per_m2": 0.4, "asymmetry": 0.39, "isotope": "27Al", "quadrupole_coupling_size_MHz": 1.4, "highest_NQR_line_MHz": 0.41}}}, "ground_state": {"method": "r²SCAN", "program": "dft", "energy_above_hull_meV_per_atom": 0, "magnetic_order": "antiferromagnetic", "kind_of_order_is_decided_in_this_method": false}, "notes_on_the_results": {"notes": ["At Pt2, a coarser mesh of k-points changes the gradient by 11%.", "By Löwdin's projections in the DFT code, Pt1's d orbitals hold 8.92 electrons, and dxy + dx²−y² − (dxz + dyz)/2 − dz² is −0.03, with z along the axis of Vzz; Pt2's d orbitals hold 8.94 electrons, and dxy + dx²−y² − (dxz + dyz)/2 − dz² is +0.03, with z along the axis of Vzz. These counts move charge from anions to cations, so they compare only between sites with like neighbours, and to about 0.03 electron. A positive imbalance makes Vzz more positive, but uneven p orbitals, which aren't counted, often outweigh it.", "The gradient at Pt1 and Pt2 is what is left of large parts that cancel.", "At Ti, Co, Cu and Al, a coarser mesh of k-points may change the gradient by up to a quarter, or by 0.04 × 10²¹ V/m² where it is small.", "We haven't compared a gradient at Pt1 and Pt2 with measurement, so the known error doesn't cover it.", "The gradients are those of the magnetic state, whose order, uneven filling of the orbitals or slight distortion can give a site a gradient or an asymmetry that the structure's symmetry forbids. Where it makes a site's atoms differ, the largest is given. Vzz runs from +0.56 to +0.67 at Ti and from +0.31 to +0.40 at Al. An NQR line leaves out the hyperfine field of that order, which would split it.", "The remaining notes are on the crystal's structure and ground state.", "The magnetic order is undecided, since the lowest states are too close to rank with confidence."]}, "run_times": {"this_property": ["r²SCAN single point with electric field gradients (16 atoms, 864 k-points, spin-polarised): 84 s on 16 vCPUs (Intel Xeon).", "r²SCAN single point with electric field gradients on a coarser k-mesh as a check (16 atoms, 384 k-points, spin-polarised): 5.2 min on 4 vCPUs (Intel Xeon).", "r²SCAN single point (16 atoms, 384 k-points, spin-polarised): 53 s on 16 vCPUs (AMD EPYC).", "Together these used 57 vCPU-minutes."]}}